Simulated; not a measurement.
{"formula": "K2Na2Eu4Ta2O13", "space_group": "C2/c", "property": "a calculation that gave no result", "of": {"calculation": "magnetocrystalline anisotropy", "settings": {"functional": "r2SCAN", "self-consistent": true}}, "method": {"name": "magnetocrystalline anisotropy, for the crystal as relaxed in r²SCAN", "program": "dft"}, "notes": ["The remaining notes are on the crystal's structure and ground state.", "r²SCAN puts Eu's filled 4f levels too high, which narrows the gap of a compound of divalent Eu or closes it, and its volume can be 5% too small. It also binds trivalent Eu too weakly, by about 0.6 eV for each Eu atom beyond its usual error, in our test against measurement.", "Beside the open 4f shell of trivalent Ce, Eu or Yb, the gap in r²SCAN usually opens at the 4f levels, and was 4 to 8 times too narrow in our tests on five oxides.", "r²SCAN can choose the wrong magnetic order, or give one to a crystal that really has none."], "caution": "The crystal's structure or ground state is in some doubt; see the notes after the results.", "structure": {"cell": {"a": 24.121, "b": 5.66, "c": 11.206, "beta": 116.6}, "sites": [["K", "8f", 0.2496, 0.0487, 0.1329], ["Na", "8f", 0.1586, 0.4652, 0.5236], ["Eu", "8f", 0.0627, 0.4663, 0.6743], ["Eu", "8f", 0.0627, 0.0416, 0.9485], ["Ta", "8f", 0.151, 0.0316, 0.2818], ["O", "4e", 0, 0.7417, 0.25], ["O", "8f", 0.001, 0.2508, 0.4786], ["O", "8f", 0.1021, 0.2298, 0.342], ["O", "8f", 0.1307, 0.1912, 0.6376], ["O", "8f", 0.1321, 0.2736, 0.1418], ["O", "8f", 0.1339, 0.2277, 0.8754], ["O", "8f", 0.2357, 0.0591, 0.3763]], "relaxed_in": "r²SCAN", "starting_structure": "a measured one from the Crystallography Open Database"}, "ground_state": {"method": "r²SCAN", "program": "dft", "energy_above_hull_meV_per_atom": 0, "magnetic_order": "ferromagnetic", "kind_of_order_is_decided_in_this_method": false}, "notes_on_the_results": {"notes": ["The anisotropy is not settled, since the spins' response to spin–orbit coupling comes out unstable. An unstable response may be the method's fault, or the calculated collinear order may be no minimum.", "The remaining notes are on the crystal's structure and ground state.", "Its Eu has a moment of about 6 μB, which marks it as trivalent, or nearly so. The real trivalent ion has no moment in its ground state, since its orbital moment, which is left out here, cancels its spin. r²SCAN also puts its one empty majority-spin 4f level at or just above the Fermi level, which closes any real gap or makes it far too narrow.", "The magnetic order is undecided, since the lowest states are too close to rank with confidence."]}, "run_times": {"this_calculation": ["r²SCAN single point with force-theorem magnetic anisotropy, stopped by an error, 3 runs (46 atoms, 36 k-points, spin-polarised): 2.6 to 12 min each on 16 vCPUs (AMD EPYC), summing to 19 min."]}}